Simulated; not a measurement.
{"formula": "Sr2CuO2(CO3)", "space_group": "I4/m", "property": "dielectric response", "method": {"name": "r²SCAN finite displacements for the vibrations and the Born charges, by forces and Berry phases, and HSE06 perturbation theory for the electronic permittivity, at 0 K, in its magnetic order and averaged over that order's domains", "program": "dft", "known_error": "In our tests of this method on magnetic insulators in which HSE06 gave a value, most of them with a U, the electronic permittivity was typically 5% from the measured one (12 crystals, whose mean errors reached 10%), and the static one typically 7% (15, many measured at room temperature, whose mean errors reached 21%)."}, "notes": ["Perturbation theory here doesn't take r²SCAN with spin, so the electronic permittivity is HSE06's, on the same structure.", "The indices and the reflectance, at normal incidence, hold well below the gap and above the vibrations, and the polarisability is by Clausius and Mossotti's relation. A single permittivity is a mean over directions, and the single index and the reflectance follow from the mean electronic permittivity. The principal indices are listed lowest first, and the birefringence is their spread.", "Tensors have x along a and y in the plane of a and b, and a Born tensor is that of the atom at its site's listed position, with a row for each direction of the field. An element's sites are numbered in the structure's order.", "The listed frequencies are harmonic, at Γ and transverse, with each degenerate set given once. Stability away from Γ wasn't calculated.", "The remaining notes are on the crystal's structure and ground state.", "r²SCAN can choose the wrong magnetic order, or give one to a crystal that really has none."], "caution": "Some of these results are doubtful; see the notes after them.", "values": {"static_permittivity": 12.0, "electronic_permittivity": 3.5, "ionic_permittivity": 8.52, "refractive_index": 1.87, "principal_refractive_indices": [1.786, 1.914, 1.914], "birefringence": 0.128, "reflectance_below_the_gap": 0.092, "electronic_polarisability_Å3_per_formula_unit": 12.4, "static_permittivity_tensor": [[11.8, 0, 0], [0, 11.8, 0], [0, 0, 12.4]], "electronic_permittivity_tensor": [[3.66, 0, 0], [0, 3.66, 0], [0, 0, 3.19]], "born_charges_e": [{"site": "Sr1", "mean": 2.5, "tensor": [[2.41, 0.06, 0], [-0.06, 2.41, 0], [0, 0, 2.67]]}, {"site": "Sr2", "mean": 2.54, "tensor": [[2.55, 0.06, 0], [-0.06, 2.55, 0], [0, 0, 2.52]]}, {"site": "Sr3", "mean": 2.51, "tensor": [[2.33, 0.01, 0], [0.14, 2.59, 0], [0, 0, 2.59]]}, {"site": "Cu", "mean": 1.93, "tensor": [[2.45, 0.03, 0.19], [0.03, 2.46, 0.23], [-0.02, 0.07, 0.9]]}, {"site": "C", "mean": 2.36, "tensor": [[2.98, -0.04, 0], [-0.05, 0.43, 0], [0, 0, 3.66]]}, {"site": "O1", "mean": -1.62, "tensor": [[-2.35, 0.02, 0], [0.05, -1.06, 0], [0, 0, -1.45]]}, {"site": "O2", "mean": -2.11, "tensor": [[-2.99, 0, 0.03], [0, -1.83, -0.01], [-0.01, 0.08, -1.5]]}, {"site": "O3", "mean": -1.74, "tensor": [[-1.53, 0.01, -0.63], [-0.01, -1.05, -0.04], [-0.76, 0.01, -2.64]]}], "infrared_active_frequencies_cm-1": [58, 78, 101, 106, 132, 145, 147, 149, 151, 165, 165, 186, 201, 243, 244, 264, 278, 298, 362, 363, 416, 530, 551, 678, 702, 865, 1088, 1415, 1492], "permittivity_that_each_adds": [0.46, 0.92, 0.52, 0.0, 1.01, 0.08, 0.3, 0.3, 0.24, 0.81, 1.56, 0.01, 0.28, 0.01, 0.12, 0.01, 0.08, 0.03, 0.25, 0.78, 0.06, 0.0, 0.45, 0.0, 0.0, 0.02, 0.0, 0.09, 0.12], "other_optical_frequencies_cm-1": [44, 45, 79, 96, 102, 108, 112, 126, 136, 137, 150, 152, 152, 163, 171, 177, 181, 192, 199, 213, 222, 231, 239, 252, 255, 258, 266, 308, 318, 351, 399, 407, 469, 509, 535, 566, 677, 682, 701, 705, 864, 866, 1087, 1089, 1434, 1437, 1440, 1455], "highest_polar_longitudinal_frequency_cm-1": 1580}, "structure": {"cell": {"a": 7.788, "c": 15.051}, "sites": [["Sr", "4e", 0, 0, 0.1284], ["Sr", "4e", 0, 0, 0.3518], ["Sr", "8g", 0, 0.5, 0.1356], ["Cu", "8f", 0.25, 0.25, 0.25], ["C", "8h", 0.2447, 0.2642, 0], ["O", "8h", 0.0783, 0.266, 0], ["O", "16i", 0.0001, 0.2499, 0.2397], ["O", "16i", 0.1744, 0.2367, 0.4258]], "relaxed_in": "r²SCAN", "starting_structure": "a calculated one from the Materials Project"}, "ground_state": {"method": "r²SCAN", "program": "dft", "energy_above_hull_meV_per_atom": 23, "magnetic_order": "antiferromagnetic"}, "notes_on_the_results": {"notes": ["Of the 8.52 that the ions add to the mean permittivity, 1.56 comes from the vibration at 165 cm⁻¹ (kinetic energy 49% O and 38% Sr), 1.01 from that at 132 cm⁻¹ (59% O, 24% Cu and 11% Sr) and 0.92 from that at 78 cm⁻¹ (77% Sr and 16% O). The lowest vibration that adds 0.1 or more is at 58 cm⁻¹ (98% O), and adds 0.46. The polar vibrations' mean frequency, weighted by what each adds and taken over inverse squares, is 125 cm⁻¹.", "The lowest optical vibration's kinetic energy is 84% O and 16% Sr, and the highest one's 73% C and 27% O.", "Where the gap without exact exchange is narrow or closed, as it is here, HSE06's electronic permittivity can be far off.", "Whether it has a gap depends on its magnetic state, since it is a metal in at least one other that was tried.", "The structure's symmetry forbids piezoelectricity.", "For comparison, the crystal was relaxed again and calculated wholly in PBEsol, with a U of 7 eV on Cu. Its volume there is 1.1% smaller. Its gap on the k-mesh is then 0.85 eV. That gives a mean electronic permittivity of 4.83 and a static one of 14.2, with the lowest vibration at 56 cm⁻¹. That relaxation, and any run in PBEsol with phonons or Berry phases, count in this record's times, but not in its values.", "The remaining notes are on the crystal's structure and ground state.", "The crystal's relaxation began in space group I-4 with 36 atoms in the primitive cell, and ended within 0.03 Å of the higher symmetry of space group I4/m.", "Without a U, the gap in r²SCAN of a compound with moments on an open d shell can be several times too narrow."]}, "run_times": {"this_property": ["r²SCAN finite-difference Γ-point phonons with their ground state (36 atoms, 4×4×4 k-mesh, spin-polarised): 53 min on 16 vCPUs (AMD EPYC).", "r²SCAN single point with Berry-phase polarisation, 55 runs (36 atoms, 5×5×5 k-mesh, spin-polarised): 60 s to 2.6 min each on 16 vCPUs, summing to 1.7 h.", "HSE06 single point (36 atoms, 16 k-points, spin-polarised): 2.0 min on 16 vCPUs (AMD EPYC).", "HSE06 DFPT permittivity and Born charges with their ground state (36 atoms, 16 k-points, further k-points of its own for the field's response, spin-polarised): 14 min on 32 vCPUs (AMD EPYC).", "PBEsol+U single point, 3 runs (36 atoms, spin-polarised): from 18 s (3×3×3 k-mesh) to 62 s (128 k-points) on 16 vCPUs (AMD EPYC), summing to 1.7 min.", "PBEsol+U search for the lowest filling of the orbitals (36 atoms, 9 k-points, spin-polarised, light settings): 62 s on 4 vCPUs (AMD EPYC).", "PBEsol+U relaxation, 2 runs (36 atoms, spin-polarised): 53 s (5×5×5 k-mesh, 2 steps) and 84 s (4×4×4 k-mesh, 7 steps) on 16 vCPUs (AMD EPYC).", "PBEsol+U single point with band energies, 3 runs (36 atoms, 5×5×5 k-mesh, spin-polarised): from 70 s (bands at 39 k-points) to 2.0 min (bands at 111 k-points) on 16 vCPUs (AMD EPYC), summing to 4.5 min.", "PBEsol+U DFPT Γ-point phonons, permittivity and Born charges with their ground state (36 atoms, 4×4×4 k-mesh, further k-points of its own for the field's response, spin-polarised): 24 min on 16 vCPUs (AMD EPYC).", "Together these used 58 vCPU-hours."]}}